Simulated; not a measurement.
{"formula": "Yb2GaPO6", "space_group": "I4/m", "property": "Bader charges", "method": {"name": "r²SCAN, with Bader's analysis of the density", "program": "our DFT code", "known_error": "In our tests on over 100 crystals, our DFT code's and VASP's mean charges of an element differed by 0.01 e in the median, and by about 0.3 e at most, in perchlorates, where our DFT code's match a calculation with all the electrons."}, "notes": ["A Bader charge is not an oxidation state: in a salt it's usually smaller, and in an alloy it also counts how the atoms share the space.", "Our own script averages the atoms' charges, and gives any maximum of the density on a bond between two like atoms of a non-metal or metalloid to those atoms.", "Electrons between the atoms, as in an electride, count as an atom's unless the density has a maximum there.", "The values leave out spin–orbit coupling.", "The remaining notes are on the crystal's structure and ground state.", "r²SCAN binds trivalent Yb too weakly, by about 0.6 eV for each Yb atom beyond its usual error, and divalent YbCl₂ by 0.4, in our tests against measurement.", "r²SCAN can give a metal moments that are too large, or that the real one lacks, and can choose the wrong order."], "caution": "The crystal's structure or ground state is in some doubt; see the notes after the results.", "structure": {"cell": {"a": 5.195, "c": 7.534}, "sites": [["Yb", "4d", 0, 0.5, 0.25], ["Ga", "2a", 0, 0, 0], ["P", "2b", 0, 0, 0.5], ["O", "4e", 0, 0, 0.2676], ["O", "8h", 0.2244, 0.311, 0]], "relaxed_in": "r²SCAN", "starting_structure": "a calculated one from the Alexandria database"}, "values": {"mean_charges_e": {"Yb": 1.71, "Ga": 1.93, "P": 3.59, "O": -1.49}, "mean_basin_volumes_Å3": {"Yb": 13.1, "Ga": 7.1, "P": 3.0, "O": 10.9}}, "ground_state": {"method": "r²SCAN", "program": "our DFT code", "energy_above_hull_meV_per_atom": 365, "magnetic_order": "ferromagnetic", "kind_of_order_is_decided_in_this_method": false}, "notes_on_the_results": {"notes": ["The remaining notes are on the crystal's structure and ground state.", "The magnetic order is undecided, since no order with opposed spins was tried.", "r²SCAN puts ytterbium's filled 4f states too high, which often closes a gap, and then makes its magnetic order unreliable. In that functional the crystal's electrons nearly fill whole bands, so the real one may well be a semiconductor.", "Spin–orbit coupling takes the ground state's density of states at the Fermi level from 0.75 to 1.37 per eV per atom. So large a change may come from a sharp peak, and is then unreliable.", "Its moment on Yb probably comes from its 4f states lying too high, since divalent Yb has none."]}, "run_times": {"this_property": ["Our DFT code, r²SCAN single point with Bader charges (10 atoms, 10×10×10 k-mesh, spin-polarised): 43 s on 16 vCPUs (Intel Xeon)."]}}